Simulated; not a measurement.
{"formula": "Cu3GaV4O14", "space_group": "P1", "property": "electric field gradients and quadrupole couplings", "method": {"name": "r²SCAN+U (U = 3 eV on Cu and 1 eV on V)", "program": "dft", "known_error": "In our tests on 74 crystals, none a known magnet or with a U, 83 quadrupole couplings lay typically 10% from the measured ones, but small ones can be far off, and in four salts with nearly degenerate d orbitals Fe's Mössbauer splittings were mostly 1.6 to 3 times too large."}, "notes": ["The gradients are for atoms at rest. Vzz is the tensor's principal value of largest size. A coupling is the size of eQVzz/h, for the isotope's tabulated quadrupole moment Q (Stone, IAEA, INDC(NDS)-0833, 2021). A site's number counts its element's sites in the structure's order.", "The gradients are those of the magnetic state, whose order, uneven filling of the orbitals or slight distortion can give a site a gradient or an asymmetry that the structure's symmetry forbids. Where it makes a site's atoms differ, the largest is given. An NQR line leaves out the hyperfine field of that order, which would split it.", "The remaining notes are on the crystal's structure and ground state.", "In our tests on ten oxides and oxychlorides of divalent Cu, the gap in r²SCAN with a U missed measured ones by 0.4 eV on average, and was from 1.0 too narrow to 0.4 too wide.", "r²SCAN+U can choose the wrong magnetic order, or give one to a crystal that really has none."], "caution": "Some of these results are doubtful; see the notes after them.", "structure": {"cell": {"a": 5.465, "b": 5.602, "c": 10.056, "alpha": 104.86, "beta": 102.89, "gamma": 94.57}, "sites": [["Cu", "1a", 0, 0, 0], ["Cu", "1a", 0.1712, 0.8856, 0.5114], ["Cu", "1a", 0.644, 0.6426, 0.5428], ["Ga", "1a", 0.8045, 0.4989, 0.0418], ["V", "1a", 0.3949, 0.7746, 0.2267], ["V", "1a", 0.3991, 0.7343, 0.8141], ["V", "1a", 0.8585, 0.2508, 0.3097], ["V", "1a", 0.8992, 0.2538, 0.728], ["O", "1a", 0.0532, 0.087, 0.388], ["O", "1a", 0.095, 0.7462, 0.1186], ["O", "1a", 0.2785, 0.9586, 0.9056], ["O", "1a", 0.1888, 0.4516, 0.7735], ["O", "1a", 0.3862, 0.7317, 0.3874], ["O", "1a", 0.4233, 0.7941, 0.6548], ["O", "1a", 0.546, 0.0778, 0.255], ["O", "1a", 0.556, 0.5651, 0.1427], ["O", "1a", 0.6858, 0.7049, 0.9183], ["O", "1a", 0.6772, 0.3694, 0.6318], ["O", "1a", 0.8644, 0.5332, 0.4237], ["O", "1a", 0.8234, 0.2352, 0.8862], ["O", "1a", 0.9332, 0.9668, 0.6293], ["O", "1a", 0.9441, 0.2862, 0.159]], "relaxed_in": "r²SCAN+U (U = 3 eV on Cu and 1 eV on V)", "starting_structure": "a guess, made by putting other elements into another crystal's structure, and relaxing or resizing it with learned potentials"}, "values": {"sites": {"Cu1": {"Vzz_1e21_V_per_m2": 4.46, "asymmetry": 0.17, "Vzz_axis": "towards a neighbouring O", "isotope": "63Cu", "quadrupole_coupling_size_MHz": 23.7, "highest_NQR_line_MHz": 11.9}, "Cu2": {"Vzz_1e21_V_per_m2": -15.5, "asymmetry": 0.46, "Vzz_axis": "at 77° to its shortest bond (to O)", "isotope": "63Cu", "quadrupole_coupling_size_MHz": 82.5, "highest_NQR_line_MHz": 42.7}, "Cu3": {"Vzz_1e21_V_per_m2": 18.6, "asymmetry": 0.63, "Vzz_axis": "towards a neighbouring O", "isotope": "63Cu", "quadrupole_coupling_size_MHz": 99.2, "highest_NQR_line_MHz": 52.8}, "Ga": {"Vzz_1e21_V_per_m2": 4.02, "asymmetry": 0.42, "isotope": "69Ga", "quadrupole_coupling_size_MHz": 16.6, "highest_NQR_line_MHz": 8.55}, "V1": {"Vzz_1e21_V_per_m2": -2.36, "asymmetry": 0.85, "isotope": "51V", "quadrupole_coupling_size_MHz": 2.97, "highest_NQR_line_MHz": 0.587}, "V2": {"Vzz_1e21_V_per_m2": 3.81, "asymmetry": 0.39, "isotope": "51V", "quadrupole_coupling_size_MHz": 4.79, "highest_NQR_line_MHz": 1.01}, "V3": {"Vzz_1e21_V_per_m2": 3.92, "asymmetry": 0.23, "isotope": "51V", "quadrupole_coupling_size_MHz": 4.93, "highest_NQR_line_MHz": 1.05}, "V4": {"Vzz_1e21_V_per_m2": 3.66, "asymmetry": 0.14, "isotope": "51V", "quadrupole_coupling_size_MHz": 4.6, "highest_NQR_line_MHz": 0.983}, "O1": {"Vzz_1e21_V_per_m2": 4.42, "asymmetry": 0.71, "isotope": "17O", "quadrupole_coupling_size_MHz": 2.74, "highest_NQR_line_MHz": 0.76}, "O2": {"Vzz_1e21_V_per_m2": -5.62, "asymmetry": 0.44, "isotope": "17O", "quadrupole_coupling_size_MHz": 3.48, "highest_NQR_line_MHz": 1.01}, "O3": {"Vzz_1e21_V_per_m2": 3.35, "asymmetry": 0.85, "isotope": "17O", "quadrupole_coupling_size_MHz": 2.08, "highest_NQR_line_MHz": 0.563}, "O4": {"Vzz_1e21_V_per_m2": 4.18, "asymmetry": 0.16, "isotope": "17O", "quadrupole_coupling_size_MHz": 2.59, "highest_NQR_line_MHz": 0.772}, "O5": {"Vzz_1e21_V_per_m2": -3.46, "asymmetry": 0.76, "isotope": "17O", "quadrupole_coupling_size_MHz": 2.14, "highest_NQR_line_MHz": 0.589}, "O6": {"Vzz_1e21_V_per_m2": -4.74, "asymmetry": 0.27, "isotope": "17O", "quadrupole_coupling_size_MHz": 2.94, "highest_NQR_line_MHz": 0.869}, "O7": {"Vzz_1e21_V_per_m2": 3.81, "asymmetry": 0.36, "isotope": "17O", "quadrupole_coupling_size_MHz": 2.36, "highest_NQR_line_MHz": 0.69}, "O8": {"Vzz_1e21_V_per_m2": 5.82, "asymmetry": 0.33, "isotope": "17O", "quadrupole_coupling_size_MHz": 3.6, "highest_NQR_line_MHz": 1.06}, "O9": {"Vzz_1e21_V_per_m2": -6.01, "asymmetry": 0.51, "isotope": "17O", "quadrupole_coupling_size_MHz": 3.72, "highest_NQR_line_MHz": 1.07}, "O10": {"Vzz_1e21_V_per_m2": 4.2, "asymmetry": 0.72, "isotope": "17O", "quadrupole_coupling_size_MHz": 2.6, "highest_NQR_line_MHz": 0.721}, "O11": {"Vzz_1e21_V_per_m2": -5.17, "asymmetry": 0.8, "isotope": "17O", "quadrupole_coupling_size_MHz": 3.2, "highest_NQR_line_MHz": 0.876}, "O12": {"Vzz_1e21_V_per_m2": 4.7, "asymmetry": 0.87, "isotope": "17O", "quadrupole_coupling_size_MHz": 2.91, "highest_NQR_line_MHz": 0.786}, "O13": {"Vzz_1e21_V_per_m2": -5.61, "asymmetry": 0.44, "isotope": "17O", "quadrupole_coupling_size_MHz": 3.47, "highest_NQR_line_MHz": 1.01}, "O14": {"Vzz_1e21_V_per_m2": 3.64, "asymmetry": 0.99, "isotope": "17O", "quadrupole_coupling_size_MHz": 2.25, "highest_NQR_line_MHz": 0.596}}}, "ground_state": {"method": "r²SCAN+U", "program": "dft", "energy_above_hull_meV_per_atom": 8, "magnetic_order": "ferromagnetic", "kind_of_order_is_decided_in_this_method": false}, "notes_on_the_results": {"notes": ["By Löwdin's projections, Cu1's d orbitals hold 9.66 electrons, and dxy + dx²−y² − (dxz + dyz)/2 − dz² is +0.13, with z along the axis of Vzz; Cu2's d orbitals hold 9.26 electrons, and dxy + dx²−y² − (dxz + dyz)/2 − dz² is −0.63, with z along the axis of Vzz; Cu3's d orbitals hold 9.23 electrons, and dxy + dx²−y² − (dxz + dyz)/2 − dz² is +0.62, with z along the axis of Vzz. These counts move charge from anions to cations, so they compare only between sites with like neighbours, and to about 0.03 electron. A positive imbalance makes Vzz more positive, but uneven p orbitals, which aren't counted, often outweigh it.", "Where the asymmetry is near 1, Vzz's sign and axis say little.", "The remaining notes are on the crystal's structure and ground state.", "The crystal's relaxation moved far from the starting structure.", "The magnetic order is undecided, since the lowest states are too close to rank with confidence.", "The gap depends on the order: in r²SCAN+U and on the same k-points, another state, with opposed spins and no net moment, has a gap that is 0.19 eV wider.", "The electrons with a U may settle in several states, and this is the lowest that a search found in this cell."]}, "run_times": {"this_property": ["r²SCAN+U single point with electric field gradients (22 atoms, 192 k-points, spin-polarised): 5.5 min on 16 vCPUs (AMD EPYC).", "r²SCAN+U single point (22 atoms, 192 k-points, spin-polarised): 4.5 min on 16 vCPUs (AMD EPYC).", "Together these used 2.7 vCPU-hours."]}}